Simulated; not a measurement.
{"formula": "Na2LuWO4(PO4)", "space_group": "Ibca", "property": "band gap", "method": {"name": "HSE06, without phonons or spin–orbit coupling, but for the values that name the coupling", "program": "dft"}, "notes": ["The change that spin–orbit coupling makes to the gap is from HSE06 made self-consistent with it."], "values": {"band_gap_eV": 6.46, "gap_type": "direct", "valence_top_at": "Γ", "conduction_bottom_at": "Γ", "least_direct_gap_eV": 6.46, "band_gap_with_spin_orbit_eV": 6.44, "least_direct_gap_with_spin_orbit_eV": 6.44}, "structure": {"cell": {"a": 6.776, "b": 11.983, "c": 17.966}, "sites": [["Na", "16f", 0.0055, 0.0573, 0.1542], ["Lu", "8d", 0.25, 0.3211, 0], ["W", "8e", 0, 0.25, 0.324], ["P", "8d", 0.25, 0.0679, 0], ["O", "16f", 0.041, 0.1292, 0.7697], ["O", "16f", 0.0728, 0.1484, 0.0065], ["O", "16f", 0.2146, 0.2268, 0.3804], ["O", "16f", 0.2409, 0.0086, 0.5683]], "relaxed_in": "r²SCAN", "starting_structure": "a calculated one from the Materials Project"}, "ground_state": {"method": "r²SCAN", "program": "dft", "energy_above_hull_meV_per_atom": 21, "band_gap_eV": 5.29, "band_gap_with_spin_orbit_eV": 5.2, "magnetic_order": "none"}, "notes_on_the_results": {"on_the_method": {"known_error": "In our tests on 35 oxides of early transition metals to which it gave over 4 eV, HSE06's gap was always wider than the measured one, mostly an edge of absorption, by 1.0 eV on average."}}, "run_times": {"this_property": ["HSE06 single point with band energies, 2 runs (52 atoms): 40 s (9 k-points, bands at 1 k-point) and 92 s (16 k-points, bands at 3 k-points) on 32 vCPUs (Intel Xeon).", "HSE06+SOC single point with band energies (52 atoms, 9 k-points, bands at 1 k-point): 3.8 min on 32 vCPUs (Intel Xeon).", "Together these used 3.2 vCPU-hours."]}}